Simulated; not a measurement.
{"material": "amorphous SiO₂/largely crystalline HfO₂ with an oxide layer of 50% Ga and 50% Mo", "family": "dipole layers between amorphous silica and largely crystalline hafnia", "design": {"dopant": "Ga", "codopant": "Mo", "share": 50}, "added_cations_1e14_per_cm2": {"Ga": 3.63, "Mo": 3.63}, "method": "Learned potentials made this structure. NEP89 quenched the two films, and PET-MAD relaxed them, and then, with every mass set to 25 u, melted the middle of the stack at 5000 K, held it at 3200 K for 4.5 ps, cooled it to 1400 K in 9 ps and then to 100 K, and relaxed it. r²SCAN at 500 eV (PAW, Γ point, dipole correction) then relaxed it for up to 12 steps, towards 0.12 eV/Å. Atoms tagged 0 stayed where the potentials put them, and those tagged 2 moved as one body. The undoped stacks' and crystalline oxides' values were calculated beforehand in the DFT code, with the same PAW files. A threshold shift is the vacuum step of a blank, which is the same stack with a layer of HfO₂, less this stack's.", "check_against_measurements": "This method missed its check: for six elements, differences between mean shifts were 0.32 V off, where 0.25 was allowed and predicting no change gives 0.44. That supports a large change's direction, and not its size. The other quantities are unchecked. No measured shift was compared for Ga. No measured shift was compared for Mo.", "limits": "There is no silicon channel, gate metal or fixed charge, and the layer was put at the interface by hand. The potentials have no explicit long-range electrostatics. PET-MAD's energies favour large dipoles more than r²SCAN's do, so it probably exaggerates differences between layers. The slab's free faces can set its gap. The melt's height is fixed by an assumed volume for each oxide, which the added thickness mostly repeats.", "note": "This is one small glass. Its step scatters from glass to glass by 0.6 to 1.2 V, depending on the layer, so only the mean of many is a prediction. A state's shares are as the DFT code divides it among the atoms, and another division would give other shares.", "zero_of_the_shifts": "The blank only adds HfO₂ to HfO₂, which should shift nothing, yet its vacuum step lies 0.26 ± 0.05 V from that of the stack with no layer, for an unknown cause. So the zero of these shifts is unsure by about that much, and those from the blank were mostly more negative than the measured ones.", "threshold_shift_of_all_cells_V": {"mean": -0.004, "standard_error": 0.075, "cells": 128, "mean_from_the_stack_with_no_layer": 0.261}, "r2SCAN": {"vacuum_step_hafnia_less_silica_eV": -1.082, "slab_gap_eV": 2.066, "highest_filled_state_shares": {"O": 0.95, "Si": 0.0, "Hf": 0.04, "Ga": 0.01, "Mo": 0.0}, "lowest_empty_state_shares": {"O": 0.4, "Si": 0.02, "Hf": 0.0, "Ga": 0.0, "Mo": 0.58}, "threshold_shift_V": -0.748, "largest_force_left_eV_per_angstrom": 0.092, "dopants": {"Ga": {"effective_coordination_number": 4.44, "oxygen_bond_angstrom": 1.895, "share_of_its_oxygens_on_Si": 0.17, "share_of_its_oxygens_on_Hf": 0.61}, "Mo": {"effective_coordination_number": 3.82, "oxygen_bond_angstrom": 1.762, "share_of_its_oxygens_on_Si": 0.31, "share_of_its_oxygens_on_Hf": 0.25}}, "Si_O_Si_bridges": 41, "oxygens_on_one_Si": 14, "O_O_bonds": 0}, "structure_from_the_learned_potentials": {"cell_angstrom": [10.5, 10.5, 30.0], "elements": "O O Si O O Si O O O O Si Si O Si O O Si Si Si O Si O O O Si Si O O O O Si Si O O O O Si O O O O O Si O Si Si O Si O O O O Si O O O O O O O O Si O Si Si Si O O Si O O O O O Hf O O O O O O Hf Hf Hf Hf O Hf Hf O O O O O O O Hf O Hf O O O O O O Hf O Hf Hf O O Hf O Hf O O O O O Hf Hf Hf O O Hf O O O Hf O O O Hf Hf O O Hf O O O O Hf Hf O O O O O O O O O O Ga Mo O O Mo O Mo Ga O Ga O Mo O O Ga O O O", "tags": "10011100110111100111001010010100011010000001010000110001011001111111010121122121211112211111222221211221122211222122111111112222111221221211222211111111111111111111111111", "positions_angstrom": [[7.97, 6.36, 13.356], [4.109, 6.675, 7.553], [1.584, 4.051, 8.076], [9.326, 8.855, 12.398], [6.728, 5.149, 11.426], [1.129, 1.147, 10.789], [2.352, 7.379, 5.8], [8.678, 5.124, 7.693], [2.53, 1.665, 10.13], [9.058, 3.722, 9.813], [1.629, 8.667, 6.52], [7.271, 6.572, 11.87], [3.329, 7.696, 15.72], [1.287, 9.242, 9.504], [6.085, 7.68, 12.135], [1.655, 8.47, 8.146], [7.398, 9.168, 8.609], [3.041, 8.984, 14.778], [7.273, 1.028, 13.162], [4.4, 2.799, 12.512], [3.836, 0.393, 6.378], [2.869, 3.189, 7.608], [2.764, 2.643, 15.399], [0.127, 3.354, 7.912], [3.771, 6.039, 15.742], [7.943, 5.652, 6.329], [7.91, 9.407, 5.509], [0.2, 8.291, 10.266], [6.96, 10.434, 7.689], [2.832, 9.626, 9.976], [5.672, 6.67, 7.973], [6.789, 10.482, 6.068], [5.194, 10.15, 5.828], [0.523, 0.202, 9.571], [4.138, 8.966, 13.575], [5.534, 3.272, 6.734], [9.174, 8.482, 10.839], [0.074, 8.82, 6.032], [6.182, 8.06, 8.668], [6.534, 6.389, 6.641], [7.602, 4.289, 5.457], [2.514, 9.981, 6.126], [3.943, 3.288, 6.379], [4.867, 0.771, 10.585], [9.007, 8.393, 6.235], [5.707, 8.788, 13.251], [3.984, 0.674, 7.983], [2.973, 6.073, 6.547], [8.116, 2.613, 7.36], [3.692, 1.853, 5.624], [0.288, 2.453, 11.193], [1.331, 4.388, 9.702], [9.042, 3.619, 8.208], [3.614, 4.779, 5.724], [7.008, 1.477, 5.424], [4.192, 5.331, 11.178], [8.846, 6.849, 5.682], [1.122, 0.25, 12.139], [10.19, 4.928, 11.792], [8.65, 8.45, 7.833], [5.913, 5.393, 8.941], [3.599, 0.541, 9.593], [6.843, 1.937, 11.914], [0.012, 3.896, 10.54], [5.329, 2.169, 11.338], [5.496, 4.811, 10.393], [8.379, 7.058, 10.81], [5.474, 3.223, 10.118], [7.038, 2.917, 6.194], [8.115, 9.486, 10.043], [1.665, 5.462, 7.298], [6.408, 10.176, 12.95], [0.519, 5.918, 24.57], [6.853, 2.459, 20.173], [0.968, 7.139, 16.138], [8.159, 7.659, 22.561], [5.438, 0.664, 22.756], [1.671, 2.228, 20.46], [8.203, 2.407, 24.516], [1.44, 1.743, 17.702], [0.513, 2.418, 24.575], [5.548, 9.453, 19.298], [2.839, 7.844, 20.421], [2.975, 0.705, 20.48], [2.934, 4.035, 20.429], [0.511, 9.42, 24.576], [6.911, 4.158, 24.143], [5.308, 6.027, 18.885], [9.335, 9.364, 20.913], [10.305, 6.416, 14.534], [4.058, 7.847, 18.894], [0.824, 8.702, 17.304], [8.159, 4.156, 22.558], [8.203, 9.404, 24.521], [5.438, 4.163, 22.753], [1.661, 7.669, 24.147], [0.188, 0.666, 22.759], [0.02, 9.116, 19.086], [2.909, 7.675, 22.56], [4.142, 2.403, 20.982], [0.626, 0.898, 15.072], [8.159, 0.655, 22.563], [5.438, 7.666, 22.755], [9.166, 7.65, 18.957], [10.41, 10.096, 13.546], [0.186, 7.668, 22.76], [4.323, 2.414, 23.042], [6.909, 7.659, 24.146], [2.064, 4.852, 13.155], [8.056, 4.003, 15.94], [1.659, 0.668, 24.15], [8.208, 5.903, 24.516], [9.574, 2.413, 23.044], [4.139, 9.466, 20.949], [5.762, 2.412, 24.57], [2.954, 9.42, 24.52], [9.289, 8.808, 15.096], [1.73, 9.688, 20.07], [7.857, 4.247, 20.346], [7.853, 7.598, 20.453], [0.102, 2.498, 19.244], [4.791, 5.883, 16.961], [6.632, 5.876, 20.738], [8.089, 0.586, 20.341], [2.91, 4.166, 22.557], [2.959, 5.918, 24.511], [2.957, 2.421, 24.519], [9.576, 5.912, 23.044], [4.426, 4.026, 19.067], [5.994, 2.468, 17.291], [9.314, 5.806, 20.802], [9.572, 9.415, 23.047], [6.908, 0.658, 24.147], [6.799, 9.387, 20.856], [5.766, 5.912, 24.567], [4.326, 5.915, 23.038], [3.748, 5.946, 20.748], [0.188, 4.163, 22.759], [1.21, 4.449, 19.473], [9.779, 0.603, 19.065], [1.664, 4.166, 24.145], [4.322, 9.416, 23.046], [5.761, 9.411, 24.574], [2.909, 0.672, 22.564], [4.385, 5.506, 14.344], [6.665, 1.754, 14.525], [6.961, 0.212, 18.742], [8.832, 0.817, 13.403], [3.182, 10.346, 15.697], [9.328, 2.447, 20.884], [8.551, 1.384, 16.667], [6.519, 7.729, 18.869], [3.939, 4.556, 12.833], [8.155, 7.506, 14.795], [2.226, 5.589, 16.056], [7.94, 6.682, 16.274], [2.018, 1.292, 16.059], [10.272, 5.935, 17.345], [0.36, 4.966, 13.504], [8.555, 5.123, 17.344], [1.102, 7.286, 19.733], [0.008, 5.892, 19.271], [7.096, 5.037, 18.483], [7.315, 2.382, 16.123], [6.505, 8.268, 14.633], [10.397, 3.573, 14.299], [5.348, 2.351, 19.09], [1.472, 8.765, 14.389], [9.25, 3.928, 18.737], [4.32, 0.753, 18.962]]}, "structure_after_r2SCAN": {"cell_angstrom": [10.5, 10.5, 30.0], "elements": "O O Si O O Si O O O O Si Si O Si O O Si Si Si O Si O O O Si Si O O O O Si Si O O O O Si O O O O O Si O Si Si O Si O O O O Si O O O O O O O O Si O Si Si Si O O Si O O O O O Hf O O O O O O Hf Hf Hf Hf O Hf Hf O O O O O O O Hf O Hf O O O O O O Hf O Hf Hf O O Hf O Hf O O O O O Hf Hf Hf O O Hf O O O Hf O O O Hf Hf O O Hf O O O O Hf Hf O O O O O O O O O O Ga Mo O O Mo O Mo Ga O Ga O Mo O O Ga O O O", "tags": "10011100110111100111001010010100011010000001010000110001011001111111010121122121211112211111222221211221122211222122111111112222111221221211222211111111111111111111111111", "positions_angstrom": [[8.304, 6.149, 13.258], [4.109, 6.675, 7.553], [1.584, 4.051, 8.076], [9.429, 8.687, 12.391], [6.944, 4.995, 11.346], [1.265, 1.099, 10.797], [2.352, 7.379, 5.8], [8.678, 5.124, 7.693], [2.699, 1.612, 10.216], [9.107, 3.687, 9.82], [1.629, 8.667, 6.52], [7.546, 6.386, 11.808], [3.693, 7.456, 15.631], [1.378, 9.242, 9.509], [6.389, 7.506, 12.09], [1.655, 8.47, 8.146], [7.398, 9.168, 8.609], [3.366, 8.738, 14.68], [7.56, 0.872, 13.068], [4.718, 2.588, 12.463], [3.836, 0.393, 6.378], [2.869, 3.189, 7.608], [3.059, 2.421, 15.086], [0.127, 3.354, 7.912], [4.204, 5.811, 15.736], [7.943, 5.652, 6.329], [7.91, 9.407, 5.509], [0.289, 8.313, 10.266], [6.96, 10.434, 7.689], [2.937, 9.568, 9.961], [5.672, 6.67, 7.973], [6.789, 10.482, 6.068], [5.194, 10.15, 5.828], [0.663, 0.22, 9.536], [4.481, 8.734, 13.505], [5.534, 3.272, 6.734], [9.252, 8.406, 10.806], [0.074, 8.82, 6.032], [6.182, 8.06, 8.668], [6.534, 6.389, 6.641], [7.602, 4.289, 5.457], [2.514, 9.981, 6.126], [3.943, 3.288, 6.379], [5.061, 0.643, 10.484], [9.007, 8.393, 6.235], [6.06, 8.587, 13.237], [3.984, 0.674, 7.983], [2.973, 6.073, 6.547], [8.116, 2.613, 7.36], [3.692, 1.853, 5.624], [0.388, 2.386, 11.171], [1.385, 4.347, 9.697], [9.042, 3.619, 8.208], [3.614, 4.779, 5.724], [7.008, 1.477, 5.424], [4.373, 5.133, 11.214], [8.846, 6.849, 5.682], [1.269, 0.138, 12.099], [10.352, 4.838, 11.798], [8.65, 8.45, 7.833], [5.913, 5.393, 8.941], [3.713, 0.48, 9.599], [7.124, 1.709, 11.768], [0.075, 3.821, 10.522], [5.605, 2.007, 11.24], [5.66, 4.689, 10.37], [8.58, 6.925, 10.698], [5.713, 3.105, 10.047], [7.038, 2.917, 6.194], [8.15, 9.408, 10.056], [1.665, 5.462, 7.298], [6.707, 10.004, 12.957], [1.165, 5.616, 24.511], [7.473, 2.169, 20.125], [1.422, 6.881, 16.071], [8.806, 7.357, 22.503], [6.085, 0.362, 22.698], [2.322, 1.925, 20.332], [8.85, 2.105, 24.457], [1.955, 1.582, 17.535], [1.16, 2.116, 24.516], [6.19, 9.155, 19.253], [3.453, 7.554, 20.362], [3.611, 0.395, 20.428], [3.544, 3.741, 20.366], [1.158, 9.118, 24.518], [7.558, 3.856, 24.084], [5.88, 5.752, 18.824], [9.979, 9.085, 20.856], [10.642, 6.165, 14.527], [4.67, 7.573, 18.842], [1.333, 8.439, 17.216], [8.806, 3.854, 22.499], [8.85, 9.102, 24.463], [6.085, 3.862, 22.694], [2.308, 7.367, 24.089], [0.835, 0.364, 22.7], [0.632, 8.84, 19.042], [3.556, 7.373, 22.502], [4.78, 2.109, 20.912], [0.926, 0.629, 15.018], [8.806, 0.353, 22.504], [6.085, 7.365, 22.696], [9.776, 7.367, 18.932], [10.63, 9.88, 13.514], [0.833, 7.366, 22.702], [4.97, 2.112, 22.984], [7.556, 7.357, 24.087], [2.33, 4.621, 13.133], [8.62, 3.686, 15.911], [2.306, 0.366, 24.092], [8.855, 5.601, 24.458], [10.221, 2.111, 22.986], [4.773, 9.164, 20.893], [6.409, 2.11, 24.511], [3.601, 9.118, 24.462], [9.65, 8.574, 15.049], [2.372, 9.394, 19.975], [8.468, 3.956, 20.306], [8.464, 7.294, 20.414], [0.714, 2.233, 19.179], [5.29, 5.693, 16.903], [7.25, 5.573, 20.702], [8.732, 0.299, 20.281], [3.556, 3.864, 22.498], [3.606, 5.617, 24.453], [3.603, 2.12, 24.46], [10.223, 5.61, 22.985], [5.024, 3.737, 18.998], [6.526, 2.17, 17.251], [9.94, 5.501, 20.747], [10.219, 9.113, 22.989], [7.554, 0.357, 24.089], [7.432, 9.098, 20.81], [6.412, 5.61, 24.508], [4.973, 5.613, 22.98], [4.364, 5.653, 20.662], [0.835, 3.861, 22.7], [1.809, 4.171, 19.426], [10.402, 0.33, 18.989], [2.31, 3.864, 24.087], [4.968, 9.114, 22.987], [6.408, 9.11, 24.515], [3.556, 0.371, 22.505], [4.739, 5.256, 14.318], [6.988, 1.668, 14.403], [7.606, -0.087, 18.696], [9.122, 0.665, 13.324], [3.518, 10.124, 15.562], [9.966, 2.152, 20.826], [8.927, 0.959, 16.428], [7.134, 7.42, 18.83], [4.214, 4.309, 12.849], [8.535, 7.25, 14.736], [2.694, 5.337, 16.131], [8.378, 6.378, 16.191], [2.387, 1.091, 15.868], [10.773, 5.666, 17.289], [0.624, 4.726, 13.457], [9.099, 4.818, 17.298], [1.721, 6.996, 19.656], [0.604, 5.612, 19.206], [7.656, 4.739, 18.433], [7.773, 2.106, 16.012], [6.878, 8.025, 14.587], [10.684, 3.288, 14.186], [5.947, 2.064, 19.074], [1.808, 8.514, 14.277], [9.833, 3.632, 18.676], [4.952, 0.45, 18.914]]}, "run_times": ["melt and quench of 2 cells with the learned potential PET-MAD, 64 runs (170 atoms): 2,516 to 6,238 s each on 4 vCPUs (AMD EPYC, Intel Xeon).", "r²SCAN relaxation, 128 runs (170 atoms): 104 to 777 s each on 16 vCPUs (AMD EPYC, Intel Xeon).", "HSE06 single point, 4 runs (170 atoms): 717 to 987 s each on 16 vCPUs (AMD EPYC, Intel Xeon)."]}